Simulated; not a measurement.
{"formula": "K2Au(IO3)5", "space_group": "Cmc2_1", "property": "effective masses", "method": {"name": "r²SCAN without spin–orbit coupling or phonons, as the bare bands' conductivity masses, averaged over each edge's carriers at 300 K", "program": "The DFT code and BoltzTraP2 26.3.1"}, "notes": ["A carrier's mass is the harmonic mean over directions.", "The distance to the next band is the least at one k-point, among the states within 0.1 eV of the edge.", "Spin–orbit coupling on its heavy atoms can change the masses markedly.", "Coordinates of k are in the reciprocal axes of the conventional cell.", "The remaining notes are on the crystal's structure and ground state.", "In our tests on compounds of Rh, Ir, Pd, Pt or Au with oxygen or a halogen, the gap in r²SCAN was typically 30 to 50% narrower than HSE06's, which may itself be too wide."], "caution": "Some of these results are doubtful; see the notes after them.", "values": {"electron_mass_mₑ": 5.6, "electron_masses_by_direction_mₑ": {"along a": 4.2, "along b": 4.6, "along c": 12}, "electron_density_of_states_mass_mₑ": 5.2, "effective_density_of_conduction_states_at_300_K_per_cm3": 3e+20, "conduction_bottom_at": "zone-boundary point k = (0, 1, 0)", "distance_to_the_next_conduction_band_eV": 0.0, "hole_mass_mₑ": 5.4, "hole_masses_by_direction_mₑ": {"along a": 2.9, "along b": 7.7, "along c": 12}, "hole_density_of_states_mass_mₑ": 8.8, "effective_density_of_valence_states_at_300_K_per_cm3": 6.6e+20, "valence_top_at": "zone-boundary point k = (0.5, 0.5, 0)", "distance_to_the_next_valence_band_eV": 0.0}, "structure": {"cell": {"a": 11.575, "b": 11.733, "c": 11.542}, "sites": [["K", "8b", 0.2301, 0.2383, 0], ["Au", "4a", 0, 0.0119, 0.1127], ["I", "4a", 0, 0.2388, 0.2763], ["I", "4a", 0, 0.256, 0.7199], ["I", "4a", 0, 0.501, 0.991], ["I", "8b", 0.2433, 0.4831, 0.2432], ["O", "4a", 0, 0.1567, 0.5901], ["O", "4a", 0, 0.1821, 0.122], ["O", "4a", 0, 0.3635, 0.919], ["O", "8b", 0.1169, 0.3422, 0.6643], ["O", "8b", 0.1189, 0.4298, 0.4147], ["O", "8b", 0.1206, 0.1582, 0.3307], ["O", "8b", 0.1454, 0.3931, 0.1623], ["O", "8b", 0.1586, 0.1203, 0.8036], ["O", "8b", 0.1715, 0.0159, 0.1057]], "relaxed_in": "r²SCAN", "starting_structure": "a calculated one from the Materials Project"}, "ground_state": {"method": "r²SCAN", "program": "dft", "energy_above_hull_meV_per_atom": 0, "magnetic_order": "none"}, "notes_on_the_results": {"on_the_method": {"known_error": "We have no test on bands as narrow as its electrons' and holes', whose masses depend strongly on the functional, and whose real carriers often hop as small polarons."}}, "run_times": {"this_property": ["r²SCAN single point with band energies, 6 runs (46 atoms, 16 k-points): from 12 s (bands at 7 k-points) to 4.0 min (bands at 320 k-points) on 16 vCPUs (AMD EPYC), summing to 11 min.", "r²SCAN single point with band energies (46 atoms, 16 k-points, bands at 1 k-point): 36 s on 4 vCPUs (Intel Xeon).", "BoltzTraP2, band interpolation and Boltzmann transport (46 atoms, 10 bands, 326 irreducible k-points): 7 s on 4 vCPUs (AMD EPYC).", "Together these used 3.0 vCPU-hours."]}}